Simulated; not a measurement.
{"formula": "TiRh", "space_group": "Cmmm", "property": "orbital make-up of the electronic states", "method": {"name": "r²SCAN, with Löwdin's projections of the states", "program": "our DFT code", "known_error": "In our tests on 61 crystals, our DFT code and VASP agreed within 0.05 eV on a centre and 1 point on a share nine times in ten, but another choice of orbitals often changes a share by 10 to 60% of itself, and typically moves a centre by 0.1 eV, or by 0.3 for an early metal's d and 0.7 for a metal's p."}, "notes": ["Our DFT code projects the states on free atoms' orbitals, made orthogonal by Löwdin's method, and our own script averages over energy, so counts and shares are approximate.", "A shell's centre is the mean energy of the middle 80% of its filled states, over all its element's atoms, and its marks are the means around their 10% and 90% points. Its count includes its share of the bonds, so a formally empty shell has one too.", "Energies are from the Fermi level, and states are counted down to −12 eV, or −17 for Ti 3d. A shell may have gaps between its marks, so its centre is a mean and needn't be a level. Weight in a distant band can pull a mark far out, and the centre too.", "Densities of states are of both spins, and are converged to about 5%, except beside narrow peaks and in dips. Those at the Fermi level are averaged over about 0.1 eV, so beside a steep edge they take in its tail.", "The rest of the states lies in shells that aren't named, such as most elements' outer s, or in no orbital, as between the atoms. Most metals' empty p shells aren't projected on, so their neighbours' counts and shares take in part of that weight."], "values": {"filled_shells": {"Ti 3d": {"electrons_per_atom": 2.8, "centre_eV": -2.51, "lower_mark_eV": -4.7, "upper_mark_eV": -0.3}, "Rh 4d": {"electrons_per_atom": 8.3, "centre_eV": -3.39, "lower_mark_eV": -4.8, "upper_mark_eV": -1.8}}, "states_at_the_fermi_level_per_eV_per_atom": 0.96, "mean_states_per_eV_per_atom_in_ranges_from_the_fermi_level": {"−1.5 to 0 eV": 0.58, "−0.3 to 0 eV": 0.84, "0 to 0.3 eV": 0.94, "0 to 1.5 eV": 1.43}, "shares_at_the_fermi_level_percent": {"Ti 3d": 67, "Rh 4d": 22, "the rest": 11}, "states_at_the_fermi_level_per_eV_per_atom_of_its_element": {"Ti 3d": 1.28, "Rh 4d": 0.42}}, "structure": {"cell": {"a": 5.961, "b": 6.747, "c": 2.926}, "sites": [["Ti", "4g", 0.2332, 0, 0], ["Rh", "4j", 0, 0.2751, 0.5]], "relaxed_in": "r²SCAN", "starting_structure": "a calculated one from the Open Quantum Materials Database"}, "ground_state": {"method": "r²SCAN", "program": "our DFT code", "energy_above_hull_meV_per_atom": 6, "magnetic_order": "none"}, "notes_on_the_results": {"notes": ["Within 1.5 eV of the Fermi level the density of states, per eV and atom and averaged over about 0.1 eV, is highest (1.90) at +1.25 eV. Within 1.5 eV of the Fermi level it is lowest (0.47) at −1.20 eV.", "The remaining notes are on the crystal's structure and ground state.", "The crystal lies 6 meV per atom above another structure of this formula, one built by analogy with a form of ZrRh, in space group Cmcm."]}, "run_times": {"this_property": ["Our DFT code, r²SCAN single point with density of states (4 atoms, 768 k-points, 4,950-point k-mesh for the density of states): 39 s on 4 vCPUs (Intel Xeon)."]}}